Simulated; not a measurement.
{"material": "amorphous Ga₀.₆Hf₀.₄O₁.₂₄N₀.₃₁ on GaN", "family": "amorphous insulators on GaN and silicon carbide", "design": {"channel": "GaN", "host": "Ga", "guest": "Hf", "share": 0.4, "nitrogen": 0.2}, "what": "one periodic stack of amorphous Ga₀.₆Hf₀.₄O₁.₂₄N₀.₃₁ and GaN(0001), with two interfaces", "formula": "Ga148Hf19H18N136O65", "method": "Quenched from the melt with the learned potential PET-MAD, and partly relaxed in r²SCAN with the channel's inner planes held. The barriers use this stack's line-up, HSE06 edges for the channel, and dielectric-dependent PBE0 edges for the vibrating glass. The channel is two mirrored halves, whose backs are capped with hydrogen and face each other across a gap.", "check_against_measurements": {"summary": "Barriers for holes were compared with 18 photoemission values from three groups, mostly of simple oxides on GaN. A change of insulator within one group's values was 0.63 eV off, against 1.03 eV for predicting no change, but among the metal oxides alone it was hardly better than predicting no change. Barriers for electrons failed the same check (1.6 eV off, no better than no change), and oxynitrides, the interface's own dipole and the other properties are unchecked.", "properties": {"barrier for holes": {"bar": "missed, with an error in a change of 0.63 eV, where 0.5 was allowed and predicting no change gives 1.03", "least_change_taken_as_resolved": "0.65 eV"}}, "failed": {"barrier for electrons": "an error in a change of 1.63 eV, against a bar of 0.50 and 1.60 for predicting no change"}}, "known_limit": "Against 12 measured cases on GaN and SiC, ten of this method's conduction edges were within about 0.8 eV, as often high as low. MgO's was about 3 eV too low, and that of an oxide of Al and Ti 1.5 eV too high. So a change in the barrier for electrons between insulators was no better than predicting none.", "caveats": ["By our own rule, a cell is partly crystallised if its cations' strongest Bragg peak is over half a perfect crystal's. Glassy ones have 0.15 to 0.4 of it, and some lie between.", "The hybrid's gaps of these glasses can miss those of real films by about 2 eV either way. Silica's is 9.9 eV against a measured 8.9 (Afanas'ev and Stesmans, 2000), and MgO's barriers on GaN are 2.3 eV for holes and 0.1 for electrons, against a measured 1.2 and 2.8 (Supardan and colleagues, 2019)."], "against_photoemission": "This very pair wasn't compared. In the check's Ga₂O₃ on GaN, the insulator's conduction edge over the channel's valence edge is 0.38 eV below one group's measured value, and the barrier for holes is within 0.1 eV of one group's measured value. Nitrogen moves the valence edge, and this design may miss by another amount.", "quench_ps": 13.8, "partly_crystallised": false, "strongest_bragg_peak_of_the_cations": 0.255, "barriers_ev": {"electrons": 0.75, "holes": 0.723}, "r2scan_gap_at_one_k_point_ev": 1.507, "largest_force_left_ev_angstrom": 0.075, "structure_from_learned_potential": {"lattice_angstrom": [[9.567, 5.524, 0.0], [-9.567, 5.524, 0.0], [0.0, 0.0, 46.696]], "sites_fractional": [["Ga", 0.9984, 0.5033, 0.6042], ["Ga", 0.1653, 0.8317, 0.5994], ["Ga", 0.0004, 0.9985, 0.6014], ["Ga", 0.1639, 0.3301, 0.6006], ["Ga", 0.3346, 0.6613, 0.6009], ["Ga", 0.3358, 0.1653, 0.598], ["Ga", 0.4993, 0.497, 0.6016], ["Ga", 0.6661, 0.8308, 0.6014], ["Ga", 0.5017, 0.9971, 0.6022], ["Ga", 0.6715, 0.3385, 0.5984], ["Ga", 0.8317, 0.6666, 0.6008], ["Ga", 0.8286, 0.1655, 0.5994], ["N", 0.1676, 0.6638, 0.5886], ["N", 0.3357, 0.9966, 0.5868], ["N", 0.1663, 0.1651, 0.587], ["N", 0.3312, 0.4947, 0.5872], ["N", 0.4989, 0.8298, 0.5874], ["N", 0.501, 0.3333, 0.5861], ["N", 0.6617, 0.6636, 0.5869], ["N", 0.8335, 0.9988, 0.5874], ["N", 0.663, 0.1657, 0.5869], ["N", 0.8388, 0.5036, 0.5864], ["N", 0.0005, 0.8347, 0.5864], ["N", 0.9984, 0.3361, 0.5883], ["Ga", 0.1663, 0.6654, 0.5459], ["Ga", 0.3342, 0.999, 0.5451], ["Ga", 0.1659, 0.1661, 0.5451], ["Ga", 0.3334, 0.4993, 0.5454], ["Ga", 0.5001, 0.8328, 0.5456], ["Ga", 0.5003, 0.3341, 0.5447], ["Ga", 0.6657, 0.6661, 0.5455], ["Ga", 0.8334, 0.9992, 0.5455], ["Ga", 0.6655, 0.1659, 0.5451], ["Ga", 0.8351, 0.5012, 0.5451], ["Ga", 0.9997, 0.8336, 0.5451], ["Ga", 0.9999, 0.3347, 0.5459], ["N", 0.0, 0.5, 0.5315], ["N", 0.1667, 0.8333, 0.5315], ["N", 0.0, 0.0, 0.5315], ["N", 0.1667, 0.3333, 0.5315], ["N", 0.3333, 0.6667, 0.5315], ["N", 0.3333, 0.1667, 0.5315], ["N", 0.5, 0.5, 0.5315], ["N", 0.6667, 0.8333, 0.5315], ["N", 0.5, 0.0, 0.5315], ["N", 0.6667, 0.3333, 0.5315], ["N", 0.8333, 0.6667, 0.5315], ["N", 0.8333, 0.1667, 0.5315], ["Ga", 0.0, 0.5, 0.4896], ["Ga", 0.1667, 0.8333, 0.4896], ["Ga", 0.0, 0.0, 0.4896], ["Ga", 0.1667, 0.3333, 0.4896], ["Ga", 0.3333, 0.6667, 0.4896], ["Ga", 0.3333, 0.1667, 0.4896], ["Ga", 0.5, 0.5, 0.4896], ["Ga", 0.6667, 0.8333, 0.4896], ["Ga", 0.5, 0.0, 0.4896], ["Ga", 0.6667, 0.3333, 0.4896], ["Ga", 0.8333, 0.6667, 0.4896], ["Ga", 0.8333, 0.1667, 0.4896], ["N", 0.1667, 0.6667, 0.4759], ["N", 0.3333, 1.0, 0.4759], ["N", 0.1667, 0.1667, 0.4759], ["N", 0.3333, 0.5, 0.4759], ["N", 0.5, 0.8333, 0.4759], ["N", 0.5, 0.3333, 0.4759], ["N", 0.6667, 0.6667, 0.4759], ["N", 0.8333, 1.0, 0.4759], ["N", 0.6667, 0.1667, 0.4759], ["N", 0.8333, 0.5, 0.4759], ["N", 0.0, 0.8333, 0.4759], ["N", 1.0, 0.3333, 0.4759], ["Ga", 0.1667, 0.6667, 0.434], ["Ga", 0.3333, 1.0, 0.434], ["Ga", 0.1667, 0.1667, 0.434], ["Ga", 0.3333, 0.5, 0.434], ["Ga", 0.5, 0.8333, 0.434], ["Ga", 0.5, 0.3333, 0.434], ["Ga", 0.6667, 0.6667, 0.434], ["Ga", 0.8333, 1.0, 0.434], ["Ga", 0.6667, 0.1667, 0.434], ["Ga", 0.8333, 0.5, 0.434], ["Ga", 0.0, 0.8333, 0.434], ["Ga", 1.0, 0.3333, 0.434], ["N", 0.0, 0.5, 0.4203], ["N", 0.1667, 0.8333, 0.4203], ["N", 0.0, 0.0, 0.4203], ["N", 0.1667, 0.3333, 0.4203], ["N", 0.3333, 0.6667, 0.4203], ["N", 0.3333, 0.1667, 0.4203], ["N", 0.5, 0.5, 0.4203], ["N", 0.6667, 0.8333, 0.4203], ["N", 0.5, 0.0, 0.4203], ["N", 0.6667, 0.3333, 0.4203], ["N", 0.8333, 0.6667, 0.4203], ["N", 0.8333, 0.1667, 0.4203], ["Ga", 0.0, 0.5, 0.3784], ["Ga", 0.1667, 0.8333, 0.3784], ["Ga", 0.0, 0.0, 0.3784], ["Ga", 0.1667, 0.3333, 0.3784], ["Ga", 0.3333, 0.6667, 0.3784], ["Ga", 0.3333, 0.1667, 0.3784], ["Ga", 0.5, 0.5, 0.3784], ["Ga", 0.6667, 0.8333, 0.3784], ["Ga", 0.5, 0.0, 0.3784], ["Ga", 0.6667, 0.3333, 0.3784], ["Ga", 0.8333, 0.6667, 0.3784], ["Ga", 0.8333, 0.1667, 0.3784], ["N", 0.1667, 0.6667, 0.3647], ["N", 0.3333, 1.0, 0.3647], ["N", 0.1667, 0.1667, 0.3647], ["N", 0.3333, 0.5, 0.3647], ["N", 0.5, 0.8333, 0.3647], ["N", 0.5, 0.3333, 0.3647], ["N", 0.6667, 0.6667, 0.3647], ["N", 0.8333, 1.0, 0.3647], ["N", 0.6667, 0.1667, 0.3647], ["N", 0.8333, 0.5, 0.3647], ["N", 0.0, 0.8333, 0.3647], ["N", 1.0, 0.3333, 0.3647], ["H", 0.3333, 1.0, 0.3428], ["H", 0.1667, 0.1667, 0.3428], ["H", 0.3333, 0.5, 0.3428], ["H", 0.5, 0.8333, 0.3428], ["H", 0.6667, 0.6667, 0.3428], ["H", 0.6667, 0.1667, 0.3428], ["H", 0.8333, 0.5, 0.3428], ["H", 0.0, 0.8333, 0.3428], ["H", 1.0, 0.3333, 0.3428], ["Ga", 0.995, 0.5046, 0.9997], ["Ga", 0.1641, 0.8369, 0.9988], ["Ga", 0.9983, 0.0014, 0.0011], ["Ga", 0.1656, 0.3464, 0.9968], ["Ga", 0.3315, 0.6724, 0.0005], ["Ga", 0.3276, 0.168, 0.001], ["Ga", 0.4887, 0.4965, 0.0022], ["Ga", 0.6606, 0.828, 0.0011], ["Ga", 0.4971, 0.0036, 0.0013], ["Ga", 0.6602, 0.335, 0.0021], ["Ga", 0.829, 0.6669, 0.9985], ["Ga", 0.8274, 0.1596, 0.0001], ["N", 0.1634, 0.6702, 0.0131], ["N", 0.3282, 0.0006, 0.0139], ["N", 0.1634, 0.1765, 0.0127], ["N", 0.3253, 0.5051, 0.0149], ["N", 0.4988, 0.837, 0.0141], ["N", 0.4937, 0.3313, 0.0154], ["N", 0.6626, 0.6628, 0.0136], ["N", 0.8286, 0.9958, 0.014], ["N", 0.6657, 0.169, 0.014], ["N", 0.8284, 0.502, 0.0135], ["N", 0.996, 0.8312, 0.0134], ["N", 0.993, 0.3333, 0.0116], ["Ga", 0.1666, 0.6675, 0.0553], ["Ga", 0.3322, 0.9998, 0.0557], ["Ga", 0.1665, 0.1691, 0.055], ["Ga", 0.3314, 0.5001, 0.056], ["Ga", 0.4998, 0.8334, 0.0559], ["Ga", 0.499, 0.3328, 0.0565], ["Ga", 0.6669, 0.666, 0.0556], ["Ga", 0.8328, 0.9995, 0.0558], ["Ga", 0.6669, 0.1669, 0.0558], ["Ga", 0.8331, 0.5008, 0.0556], ["Ga", 0.9996, 0.8324, 0.0553], ["Ga", 0.9998, 0.3335, 0.0546], ["N", 0.0, 0.5, 0.0693], ["N", 0.1667, 0.8333, 0.0693], ["N", 0.0, 0.0, 0.0693], ["N", 0.1667, 0.3333, 0.0693], ["N", 0.3333, 0.6667, 0.0693], ["N", 0.3333, 0.1667, 0.0693], ["N", 0.5, 0.5, 0.0693], ["N", 0.6667, 0.8333, 0.0693], ["N", 0.5, 0.0, 0.0693], ["N", 0.6667, 0.3333, 0.0693], ["N", 0.8333, 0.6667, 0.0693], ["N", 0.8333, 0.1667, 0.0693], ["Ga", 0.0, 0.5, 0.1112], ["Ga", 0.1667, 0.8333, 0.1112], ["Ga", 0.0, 0.0, 0.1112], ["Ga", 0.1667, 0.3333, 0.1112], ["Ga", 0.3333, 0.6667, 0.1112], ["Ga", 0.3333, 0.1667, 0.1112], ["Ga", 0.5, 0.5, 0.1112], ["Ga", 0.6667, 0.8333, 0.1112], ["Ga", 0.5, 0.0, 0.1112], ["Ga", 0.6667, 0.3333, 0.1112], ["Ga", 0.8333, 0.6667, 0.1112], ["Ga", 0.8333, 0.1667, 0.1112], ["N", 0.1667, 0.6667, 0.1249], ["N", 0.3333, 1.0, 0.1249], ["N", 0.1667, 0.1667, 0.1249], ["N", 0.3333, 0.5, 0.1249], ["N", 0.5, 0.8333, 0.1249], ["N", 0.5, 0.3333, 0.1249], ["N", 0.6667, 0.6667, 0.1249], ["N", 0.8333, 1.0, 0.1249], ["N", 0.6667, 0.1667, 0.1249], ["N", 0.8333, 0.5, 0.1249], ["N", 0.0, 0.8333, 0.1249], ["N", 1.0, 0.3333, 0.1249], ["Ga", 0.1667, 0.6667, 0.1669], ["Ga", 0.3333, 1.0, 0.1669], ["Ga", 0.1667, 0.1667, 0.1669], ["Ga", 0.3333, 0.5, 0.1669], ["Ga", 0.5, 0.8333, 0.1669], ["Ga", 0.5, 0.3333, 0.1669], ["Ga", 0.6667, 0.6667, 0.1669], ["Ga", 0.8333, 1.0, 0.1669], ["Ga", 0.6667, 0.1667, 0.1669], ["Ga", 0.8333, 0.5, 0.1669], ["Ga", 0.0, 0.8333, 0.1669], ["Ga", 1.0, 0.3333, 0.1669], ["N", 0.0, 0.5, 0.1806], ["N", 0.1667, 0.8333, 0.1806], ["N", 0.0, 0.0, 0.1806], ["N", 0.1667, 0.3333, 0.1806], ["N", 0.3333, 0.6667, 0.1806], ["N", 0.3333, 0.1667, 0.1806], ["N", 0.5, 0.5, 0.1806], ["N", 0.6667, 0.8333, 0.1806], ["N", 0.5, 0.0, 0.1806], ["N", 0.6667, 0.3333, 0.1806], ["N", 0.8333, 0.6667, 0.1806], ["N", 0.8333, 0.1667, 0.1806], ["Ga", 0.0, 0.5, 0.2225], ["Ga", 0.1667, 0.8333, 0.2225], ["Ga", 0.0, 0.0, 0.2225], ["Ga", 0.1667, 0.3333, 0.2225], ["Ga", 0.3333, 0.6667, 0.2225], ["Ga", 0.3333, 0.1667, 0.2225], ["Ga", 0.5, 0.5, 0.2225], ["Ga", 0.6667, 0.8333, 0.2225], ["Ga", 0.5, 0.0, 0.2225], ["Ga", 0.6667, 0.3333, 0.2225], ["Ga", 0.8333, 0.6667, 0.2225], ["Ga", 0.8333, 0.1667, 0.2225], ["N", 0.1667, 0.6667, 0.2362], ["N", 0.3333, 1.0, 0.2362], ["N", 0.1667, 0.1667, 0.2362], ["N", 0.3333, 0.5, 0.2362], ["N", 0.5, 0.8333, 0.2362], ["N", 0.5, 0.3333, 0.2362], ["N", 0.6667, 0.6667, 0.2362], ["N", 0.8333, 1.0, 0.2362], ["N", 0.6667, 0.1667, 0.2362], ["N", 0.8333, 0.5, 0.2362], ["N", 0.0, 0.8333, 0.2362], ["N", 1.0, 0.3333, 0.2362], ["H", 0.3333, 1.0, 0.258], ["H", 0.1667, 0.1667, 0.258], ["H", 0.3333, 0.5, 0.258], ["H", 0.5, 0.8333, 0.258], ["H", 0.6667, 0.6667, 0.258], ["H", 0.6667, 0.1667, 0.258], ["H", 0.8333, 0.5, 0.258], ["H", 0.0, 0.8333, 0.258], ["H", 1.0, 0.3333, 0.258], ["N", 0.0203, 0.8501, 0.906], ["Ga", 0.6829, 0.0901, 0.6683], ["N", 0.6678, 0.4652, 0.6909], ["O", 0.7328, 0.7465, 0.8016], ["N", 0.4256, 0.8194, 0.7424], ["N", 0.4468, 0.4685, 0.9639], ["O", 0.275, 0.4589, 0.788], ["Ga", 0.9186, 0.3537, 0.7656], ["Hf", 0.6803, 0.1975, 0.9365], ["N", 0.208, 0.441, 0.9002], ["Ga", 0.9812, 0.1625, 0.6555], ["O", 0.8339, 0.6707, 0.9565], ["Ga", 0.8317, 0.7062, 0.8305], ["O", 0.2598, 0.0195, 0.6904], ["Hf", 0.6225, 0.7876, 0.8346], ["O", 0.4732, 0.118, 0.734], ["Hf", 0.046, 0.4498, 0.9283], ["N", 0.7001, 0.6792, 0.8573], ["Ga", 0.624, 0.0203, 0.8749], ["Ga", 0.7565, 0.7686, 0.7629], ["Hf", 0.1491, 0.0281, 0.9346], ["O", 0.4284, 0.6838, 0.8475], ["Hf", 0.6542, 0.3086, 0.7198], ["Ga", 0.164, 0.2581, 0.8917], ["N", 0.88, 0.1397, 0.6912], ["Ga", 0.4711, 0.8848, 0.7785], ["Hf", 0.1722, 0.2677, 0.7738], ["O", 0.1488, 0.9029, 0.803], ["O", 0.3011, 0.7795, 0.6836], ["N", 0.5318, 0.0787, 0.8501], ["O", 0.2912, 0.2311, 0.7459], ["O", 0.5632, 0.2461, 0.9103], ["Ga", 0.2369, 0.1515, 0.7111], ["Hf", 0.3469, 0.9153, 0.7169], ["N", 0.0315, 0.524, 0.7838], ["O", 0.0801, 0.1455, 0.8601], ["Ga", 0.7247, 0.9596, 0.9374], ["O", 0.6076, 0.6683, 0.7389], ["Ga", 0.4898, 0.8066, 0.659], ["O", 0.6477, 0.8011, 0.9611], ["O", 0.3442, 0.1509, 0.6378], ["O", 0.6793, 0.3696, 0.6372], ["O", 0.1301, 0.5207, 0.8387], ["O", 0.2646, 0.0476, 0.8505], ["O", 0.9893, 0.6786, 0.6904], ["O", 0.1681, 0.8492, 0.9577], ["O", 0.4394, 0.0289, 0.7901], ["O", 0.0115, 0.9964, 0.9628], ["Hf", 0.325, 0.9354, 0.8265], ["Hf", 0.9204, 0.9437, 0.8831], ["Ga", 0.1518, 0.8151, 0.8892], ["O", 0.1516, 0.4347, 0.6932], ["Hf", 0.3633, 0.5493, 0.9359], ["O", 0.5843, 0.9155, 0.6918], ["Hf", 0.1104, 0.0623, 0.8238], ["O", 0.3502, 0.6428, 0.6409], ["Ga", 0.6958, 0.688, 0.9362], ["O", 0.2806, 0.1968, 0.7994], ["O", 0.2947, 0.761, 0.7993], ["O", 0.8266, 0.1657, 0.6389], ["O", 0.3218, 0.1602, 0.9608], ["O", 0.4045, 0.7206, 0.9072], ["O", 0.8188, 0.3402, 0.842], ["O", 0.96, 0.8853, 0.8439], ["O", 0.345, 0.6968, 0.9604], ["Ga", 0.1294, 0.6977, 0.6654], ["O", 0.0498, 0.015, 0.7178], ["N", 0.8156, 0.8064, 0.6974], ["Ga", 0.816, 0.056, 0.7857], ["O", 0.3165, 0.9692, 0.9072], ["N", 0.6054, 0.0035, 0.9141], ["O", 0.1471, 0.3198, 0.6409], ["O", 0.9328, 0.6394, 0.8151], ["Ga", 0.579, 0.5252, 0.8767], ["O", 0.6684, 0.8331, 0.6415], ["Hf", 0.2601, 0.6196, 0.8739], ["O", 0.7949, 0.1216, 0.9604], ["Hf", 0.4465, 0.2125, 0.7733], ["O", 0.5903, 0.3768, 0.7507], ["N", 0.1157, 0.6454, 0.909], ["O", 0.0296, 0.1023, 0.9124], ["Hf", 0.5088, 0.3107, 0.6607], ["N", 0.8238, 0.6774, 0.6395], ["O", 0.8583, 0.314, 0.9165], ["Ga", 0.5233, 0.7626, 0.7206], ["O", 0.9954, 0.5368, 0.6447], ["O", 0.5274, 0.9787, 0.6411], ["O", 0.7769, 0.2031, 0.7858], ["O", 0.484, 0.6303, 0.6903], ["O", 0.163, 0.8313, 0.7387], ["N", 0.007, 0.0067, 0.6442], ["Ga", 0.664, 0.2216, 0.8222], ["O", 0.5999, 0.1937, 0.6819], ["Ga", 0.9885, 0.812, 0.7157], ["Hf", 0.4257, 0.171, 0.8771], ["Hf", 0.0648, 0.7361, 0.7773], ["O", 0.1651, 0.4074, 0.9578], ["O", 0.7902, 0.9487, 0.7512], ["O", 0.6354, 0.3244, 0.9622], ["Hf", 0.3079, 0.4628, 0.6686], ["O", 0.3341, 0.3033, 0.6862], ["O", 0.7727, 0.8545, 0.9141], ["O", 0.0293, 0.2866, 0.7478], ["Ga", 0.9545, 0.4842, 0.8239], ["O", 0.9085, 0.743, 0.7544], ["O", 0.6279, 0.9169, 0.7999], ["O", 0.4836, 0.353, 0.8619], ["O", 0.5783, 0.2998, 0.8046], ["N", 0.549, 0.5357, 0.9152], ["O", 0.3033, 0.2177, 0.9079], ["Ga", 0.1805, 0.0058, 0.6542], ["O", 0.168, 0.844, 0.6393], ["O", 0.239, 0.789, 0.8583], ["N", 0.9995, 0.1139, 0.7964], ["O", 0.5007, 0.0142, 0.9617], ["O", 0.8538, 0.3567, 0.728], ["O", 0.4621, 0.45, 0.6407], ["Ga", 0.9878, 0.3136, 0.7102], ["Ga", 0.828, 0.5449, 0.662], ["Ga", 0.8308, 0.8291, 0.6565], ["O", 0.7361, 0.9559, 0.86], ["Ga", 0.2101, 0.5652, 0.8013], ["O", 0.9903, 0.5373, 0.9605], ["Hf", 0.4759, 0.3331, 0.9397], ["Ga", 0.8659, 0.9888, 0.7136], ["Hf", 0.3884, 0.8666, 0.9324], ["Ga", 0.6524, 0.6205, 0.7025], ["Ga", 0.0079, 0.7, 0.9387]]}, "structure_after_r2scan": {"lattice_angstrom": [[9.567, 5.524, 0.0], [-9.567, 5.524, 0.0], [0.0, 0.0, 46.696]], "sites_fractional": [["Ga", 1.0, 0.5028, 0.604], ["Ga", 0.1668, 0.8311, 0.5995], ["Ga", 0.0021, 0.9981, 0.6017], ["Ga", 0.1657, 0.33, 0.6008], ["Ga", 0.3364, 0.6607, 0.6008], ["Ga", 0.3373, 0.1651, 0.598], ["Ga", 0.5007, 0.4962, 0.6017], ["Ga", 0.6674, 0.8306, 0.6017], ["Ga", 0.5029, 0.9968, 0.602], ["Ga", 0.6727, 0.338, 0.5983], ["Ga", 0.8329, 0.6661, 0.601], ["Ga", 0.8301, 0.1649, 0.5997], ["N", 0.1693, 0.6635, 0.5885], ["N", 0.3369, 0.9963, 0.5868], ["N", 0.1678, 0.1649, 0.5871], ["N", 0.3328, 0.4941, 0.5873], ["N", 0.5005, 0.8296, 0.5874], ["N", 0.5024, 0.3329, 0.5861], ["N", 0.663, 0.6635, 0.587], ["N", 0.835, 0.9985, 0.5875], ["N", 0.6649, 0.1654, 0.587], ["N", 0.8402, 0.5034, 0.5864], ["N", 0.002, 0.8343, 0.5865], ["N", 0.9998, 0.3355, 0.5884], ["Ga", 0.1666, 0.6655, 0.5459], ["Ga", 0.3343, 0.9991, 0.5451], ["Ga", 0.166, 0.1662, 0.5452], ["Ga", 0.3336, 0.4992, 0.5455], ["Ga", 0.5003, 0.8329, 0.5456], ["Ga", 0.5005, 0.3342, 0.5447], ["Ga", 0.6658, 0.6662, 0.5456], ["Ga", 0.8335, 0.9991, 0.5456], ["Ga", 0.6658, 0.166, 0.5452], ["Ga", 0.8353, 0.5014, 0.5452], ["Ga", 0.9998, 0.8337, 0.5452], ["Ga", 0.0001, 0.3347, 0.546], ["N", 0.0, 0.5, 0.5315], ["N", 0.1667, 0.8333, 0.5315], ["N", 0.0, 0.0, 0.5315], ["N", 0.1667, 0.3333, 0.5315], ["N", 0.3333, 0.6667, 0.5315], ["N", 0.3333, 0.1667, 0.5315], ["N", 0.5, 0.5, 0.5315], ["N", 0.6667, 0.8333, 0.5315], ["N", 0.5, 0.0, 0.5315], ["N", 0.6667, 0.3333, 0.5315], ["N", 0.8333, 0.6667, 0.5315], ["N", 0.8333, 0.1667, 0.5315], ["Ga", 0.0, 0.5, 0.4896], ["Ga", 0.1667, 0.8333, 0.4896], ["Ga", 0.0, 0.0, 0.4896], ["Ga", 0.1667, 0.3333, 0.4896], ["Ga", 0.3333, 0.6667, 0.4896], ["Ga", 0.3333, 0.1667, 0.4896], ["Ga", 0.5, 0.5, 0.4896], ["Ga", 0.6667, 0.8333, 0.4896], ["Ga", 0.5, 0.0, 0.4896], ["Ga", 0.6667, 0.3333, 0.4896], ["Ga", 0.8333, 0.6667, 0.4896], ["Ga", 0.8333, 0.1667, 0.4896], ["N", 0.1667, 0.6667, 0.4759], ["N", 0.3333, 1.0, 0.4759], ["N", 0.1667, 0.1667, 0.4759], ["N", 0.3333, 0.5, 0.4759], ["N", 0.5, 0.8333, 0.4759], ["N", 0.5, 0.3333, 0.4759], ["N", 0.6667, 0.6667, 0.4759], ["N", 0.8333, 1.0, 0.4759], ["N", 0.6667, 0.1667, 0.4759], ["N", 0.8333, 0.5, 0.4759], ["N", 0.0, 0.8333, 0.4759], ["N", 1.0, 0.3333, 0.4759], ["Ga", 0.1667, 0.6667, 0.434], ["Ga", 0.3333, 1.0, 0.434], ["Ga", 0.1667, 0.1667, 0.434], ["Ga", 0.3333, 0.5, 0.434], ["Ga", 0.5, 0.8333, 0.434], ["Ga", 0.5, 0.3333, 0.434], ["Ga", 0.6667, 0.6667, 0.434], ["Ga", 0.8333, 1.0, 0.434], ["Ga", 0.6667, 0.1667, 0.434], ["Ga", 0.8333, 0.5, 0.434], ["Ga", 0.0, 0.8333, 0.434], ["Ga", 1.0, 0.3333, 0.434], ["N", 0.0, 0.5, 0.4203], ["N", 0.1667, 0.8333, 0.4203], ["N", 0.0, 0.0, 0.4203], ["N", 0.1667, 0.3333, 0.4203], ["N", 0.3333, 0.6667, 0.4203], ["N", 0.3333, 0.1667, 0.4203], ["N", 0.5, 0.5, 0.4203], ["N", 0.6667, 0.8333, 0.4203], ["N", 0.5, 0.0, 0.4203], ["N", 0.6667, 0.3333, 0.4203], ["N", 0.8333, 0.6667, 0.4203], ["N", 0.8333, 0.1667, 0.4203], ["Ga", 0.0, 0.5, 0.3784], ["Ga", 0.1667, 0.8333, 0.3784], ["Ga", 0.0, 0.0, 0.3784], ["Ga", 0.1667, 0.3333, 0.3784], ["Ga", 0.3333, 0.6667, 0.3784], ["Ga", 0.3333, 0.1667, 0.3784], ["Ga", 0.5, 0.5, 0.3784], ["Ga", 0.6667, 0.8333, 0.3784], ["Ga", 0.5, 0.0, 0.3784], ["Ga", 0.6667, 0.3333, 0.3784], ["Ga", 0.8333, 0.6667, 0.3784], ["Ga", 0.8333, 0.1667, 0.3784], ["N", 0.1667, 0.6667, 0.3647], ["N", 0.3333, 1.0, 0.3647], ["N", 0.1667, 0.1667, 0.3647], ["N", 0.3333, 0.5, 0.3647], ["N", 0.5, 0.8333, 0.3647], ["N", 0.5, 0.3333, 0.3647], ["N", 0.6667, 0.6667, 0.3647], ["N", 0.8333, 1.0, 0.3647], ["N", 0.6667, 0.1667, 0.3647], ["N", 0.8333, 0.5, 0.3647], ["N", 0.0, 0.8333, 0.3647], ["N", 1.0, 0.3333, 0.3647], ["H", 0.3333, 1.0, 0.3428], ["H", 0.1667, 0.1667, 0.3428], ["H", 0.3333, 0.5, 0.3428], ["H", 0.5, 0.8333, 0.3428], ["H", 0.6667, 0.6667, 0.3428], ["H", 0.6667, 0.1667, 0.3428], ["H", 0.8333, 0.5, 0.3428], ["H", 0.0, 0.8333, 0.3428], ["H", 1.0, 0.3333, 0.3428], ["Ga", 0.9985, 0.5053, 0.9996], ["Ga", 0.1673, 0.8374, 0.9986], ["Ga", 0.0023, 0.0022, 0.0008], ["Ga", 0.169, 0.347, 0.9969], ["Ga", 0.3343, 0.6729, 0.0005], ["Ga", 0.3309, 0.1684, 0.0008], ["Ga", 0.4919, 0.4966, 0.002], ["Ga", 0.6638, 0.8283, 0.0008], ["Ga", 0.5001, 0.004, 0.001], ["Ga", 0.6636, 0.3352, 0.0022], ["Ga", 0.8329, 0.668, 0.9984], ["Ga", 0.8307, 0.16, 0.0003], ["N", 0.1664, 0.6709, 0.0132], ["N", 0.3313, 0.0011, 0.0138], ["N", 0.1669, 0.1771, 0.0128], ["N", 0.3287, 0.5061, 0.0149], ["N", 0.502, 0.8375, 0.0141], ["N", 0.4969, 0.3314, 0.0153], ["N", 0.666, 0.6634, 0.0136], ["N", 0.8321, 0.9959, 0.0139], ["N", 0.6685, 0.1691, 0.014], ["N", 0.8318, 0.5029, 0.0135], ["N", 0.9995, 0.8319, 0.0134], ["N", 0.9961, 0.3342, 0.0118], ["Ga", 0.1669, 0.6677, 0.0552], ["Ga", 0.3325, 0.9998, 0.0555], ["Ga", 0.167, 0.1693, 0.0549], ["Ga", 0.3318, 0.5003, 0.0559], ["Ga", 0.5002, 0.8336, 0.0557], ["Ga", 0.4993, 0.3328, 0.0563], ["Ga", 0.6673, 0.6661, 0.0555], ["Ga", 0.8332, 0.9993, 0.0556], ["Ga", 0.667, 0.1669, 0.0558], ["Ga", 0.8335, 0.5011, 0.0554], ["Ga", 0.9999, 0.8325, 0.0552], ["Ga", 0.0002, 0.3336, 0.0546], ["N", 0.0, 0.5, 0.0693], ["N", 0.1667, 0.8333, 0.0693], ["N", 0.0, 0.0, 0.0693], ["N", 0.1667, 0.3333, 0.0693], ["N", 0.3333, 0.6667, 0.0693], ["N", 0.3333, 0.1667, 0.0693], ["N", 0.5, 0.5, 0.0693], ["N", 0.6667, 0.8333, 0.0693], ["N", 0.5, 0.0, 0.0693], ["N", 0.6667, 0.3333, 0.0693], ["N", 0.8333, 0.6667, 0.0693], ["N", 0.8333, 0.1667, 0.0693], ["Ga", 0.0, 0.5, 0.1112], ["Ga", 0.1667, 0.8333, 0.1112], ["Ga", 0.0, 0.0, 0.1112], ["Ga", 0.1667, 0.3333, 0.1112], ["Ga", 0.3333, 0.6667, 0.1112], ["Ga", 0.3333, 0.1667, 0.1112], ["Ga", 0.5, 0.5, 0.1112], ["Ga", 0.6667, 0.8333, 0.1112], ["Ga", 0.5, 0.0, 0.1112], ["Ga", 0.6667, 0.3333, 0.1112], ["Ga", 0.8333, 0.6667, 0.1112], ["Ga", 0.8333, 0.1667, 0.1112], ["N", 0.1667, 0.6667, 0.1249], ["N", 0.3333, 1.0, 0.1249], ["N", 0.1667, 0.1667, 0.1249], ["N", 0.3333, 0.5, 0.1249], ["N", 0.5, 0.8333, 0.1249], ["N", 0.5, 0.3333, 0.1249], ["N", 0.6667, 0.6667, 0.1249], ["N", 0.8333, 1.0, 0.1249], ["N", 0.6667, 0.1667, 0.1249], ["N", 0.8333, 0.5, 0.1249], ["N", 0.0, 0.8333, 0.1249], ["N", 1.0, 0.3333, 0.1249], ["Ga", 0.1667, 0.6667, 0.1669], ["Ga", 0.3333, 1.0, 0.1669], ["Ga", 0.1667, 0.1667, 0.1669], ["Ga", 0.3333, 0.5, 0.1669], ["Ga", 0.5, 0.8333, 0.1669], ["Ga", 0.5, 0.3333, 0.1669], ["Ga", 0.6667, 0.6667, 0.1669], ["Ga", 0.8333, 1.0, 0.1669], ["Ga", 0.6667, 0.1667, 0.1669], ["Ga", 0.8333, 0.5, 0.1669], ["Ga", 0.0, 0.8333, 0.1669], ["Ga", 1.0, 0.3333, 0.1669], ["N", 0.0, 0.5, 0.1806], ["N", 0.1667, 0.8333, 0.1806], ["N", 0.0, 0.0, 0.1806], ["N", 0.1667, 0.3333, 0.1806], ["N", 0.3333, 0.6667, 0.1806], ["N", 0.3333, 0.1667, 0.1806], ["N", 0.5, 0.5, 0.1806], ["N", 0.6667, 0.8333, 0.1806], ["N", 0.5, 0.0, 0.1806], ["N", 0.6667, 0.3333, 0.1806], ["N", 0.8333, 0.6667, 0.1806], ["N", 0.8333, 0.1667, 0.1806], ["Ga", 0.0, 0.5, 0.2225], ["Ga", 0.1667, 0.8333, 0.2225], ["Ga", 0.0, 0.0, 0.2225], ["Ga", 0.1667, 0.3333, 0.2225], ["Ga", 0.3333, 0.6667, 0.2225], ["Ga", 0.3333, 0.1667, 0.2225], ["Ga", 0.5, 0.5, 0.2225], ["Ga", 0.6667, 0.8333, 0.2225], ["Ga", 0.5, 0.0, 0.2225], ["Ga", 0.6667, 0.3333, 0.2225], ["Ga", 0.8333, 0.6667, 0.2225], ["Ga", 0.8333, 0.1667, 0.2225], ["N", 0.1667, 0.6667, 0.2362], ["N", 0.3333, 1.0, 0.2362], ["N", 0.1667, 0.1667, 0.2362], ["N", 0.3333, 0.5, 0.2362], ["N", 0.5, 0.8333, 0.2362], ["N", 0.5, 0.3333, 0.2362], ["N", 0.6667, 0.6667, 0.2362], ["N", 0.8333, 1.0, 0.2362], ["N", 0.6667, 0.1667, 0.2362], ["N", 0.8333, 0.5, 0.2362], ["N", 0.0, 0.8333, 0.2362], ["N", 1.0, 0.3333, 0.2362], ["H", 0.3333, 1.0, 0.258], ["H", 0.1667, 0.1667, 0.258], ["H", 0.3333, 0.5, 0.258], ["H", 0.5, 0.8333, 0.258], ["H", 0.6667, 0.6667, 0.258], ["H", 0.6667, 0.1667, 0.258], ["H", 0.8333, 0.5, 0.258], ["H", 0.0, 0.8333, 0.258], ["H", 1.0, 0.3333, 0.258], ["N", 0.0299, 0.8484, 0.9059], ["Ga", 0.6871, 0.0881, 0.6683], ["N", 0.6739, 0.464, 0.691], ["O", 0.7442, 0.7452, 0.8017], ["N", 0.4374, 0.8215, 0.7424], ["N", 0.4549, 0.4688, 0.9636], ["O", 0.2867, 0.458, 0.7888], ["Ga", 0.9316, 0.3556, 0.7657], ["Hf", 0.6883, 0.198, 0.9365], ["N", 0.2195, 0.4426, 0.9005], ["Ga", 0.9868, 0.1618, 0.6559], ["O", 0.8411, 0.6719, 0.9569], ["Ga", 0.8447, 0.7073, 0.8303], ["O", 0.2687, 0.0205, 0.6901], ["Hf", 0.6362, 0.7886, 0.8347], ["O", 0.4838, 0.1189, 0.7338], ["Hf", 0.0553, 0.451, 0.9283], ["N", 0.7185, 0.6852, 0.8583], ["Ga", 0.6367, 0.0225, 0.8749], ["Ga", 0.7676, 0.7683, 0.7631], ["Hf", 0.1588, 0.029, 0.9343], ["O", 0.4436, 0.6811, 0.8477], ["Hf", 0.6651, 0.3085, 0.7197], ["Ga", 0.1737, 0.2587, 0.8917], ["N", 0.889, 0.1391, 0.6917], ["Ga", 0.485, 0.8862, 0.7784], ["Hf", 0.1858, 0.2685, 0.7738], ["O", 0.1636, 0.9042, 0.8028], ["O", 0.3082, 0.7791, 0.6828], ["N", 0.5459, 0.0817, 0.8499], ["O", 0.3041, 0.233, 0.7457], ["O", 0.5736, 0.2475, 0.9103], ["Ga", 0.246, 0.151, 0.7113], ["Hf", 0.3599, 0.9167, 0.7163], ["N", 0.046, 0.5268, 0.7835], ["O", 0.0929, 0.146, 0.8601], ["Ga", 0.7341, 0.9603, 0.9373], ["O", 0.6171, 0.6681, 0.7393], ["Ga", 0.4893, 0.8076, 0.6589], ["O", 0.6546, 0.8014, 0.961], ["O", 0.3471, 0.1502, 0.6377], ["O", 0.6818, 0.3686, 0.6371], ["O", 0.1439, 0.525, 0.8386], ["O", 0.2784, 0.0481, 0.8506], ["O", 0.9973, 0.6799, 0.6906], ["O", 0.1754, 0.849, 0.9578], ["O", 0.4541, 0.0308, 0.79], ["O", 0.0216, 0.9977, 0.9627], ["Hf", 0.3391, 0.937, 0.8264], ["Hf", 0.9294, 0.9414, 0.8827], ["Ga", 0.1642, 0.8168, 0.8889], ["O", 0.1599, 0.4365, 0.6934], ["Hf", 0.3722, 0.5516, 0.9358], ["O", 0.5865, 0.9162, 0.6916], ["Hf", 0.1244, 0.0635, 0.824], ["O", 0.3547, 0.6411, 0.6407], ["Ga", 0.7043, 0.6891, 0.9361], ["O", 0.2932, 0.1978, 0.7994], ["O", 0.3109, 0.7632, 0.7997], ["O", 0.831, 0.1629, 0.6393], ["O", 0.3294, 0.1614, 0.9609], ["O", 0.4157, 0.7223, 0.9072], ["O", 0.834, 0.3432, 0.8416], ["O", 0.9722, 0.8867, 0.8436], ["O", 0.3521, 0.698, 0.9606], ["Ga", 0.1341, 0.6962, 0.6653], ["O", 0.0595, 0.0139, 0.7182], ["N", 0.8224, 0.8066, 0.6977], ["Ga", 0.8302, 0.0573, 0.7857], ["O", 0.3262, 0.9717, 0.9074], ["N", 0.6154, 0.0043, 0.9142], ["O", 0.1519, 0.3196, 0.6411], ["O", 0.9488, 0.6436, 0.8152], ["Ga", 0.5911, 0.5287, 0.8766], ["O", 0.6713, 0.8334, 0.6417], ["Hf", 0.2747, 0.6202, 0.8733], ["O", 0.8007, 0.1213, 0.9609], ["Hf", 0.4604, 0.2144, 0.7735], ["O", 0.6073, 0.3772, 0.7512], ["N", 0.1269, 0.6476, 0.9093], ["O", 0.0392, 0.1011, 0.9121], ["Hf", 0.5115, 0.3077, 0.661], ["N", 0.8258, 0.676, 0.6398], ["O", 0.8679, 0.3138, 0.917], ["Ga", 0.5318, 0.761, 0.7207], ["O", 0.9986, 0.5358, 0.6446], ["O", 0.53, 0.9791, 0.6408], ["O", 0.7902, 0.2044, 0.7859], ["O", 0.4907, 0.6284, 0.6907], ["O", 0.1783, 0.8329, 0.7387], ["N", 0.0108, 0.0053, 0.6444], ["Ga", 0.6789, 0.2228, 0.8219], ["O", 0.6057, 0.1932, 0.6816], ["Ga", 0.9959, 0.8119, 0.7155], ["Hf", 0.4391, 0.1741, 0.8766], ["Hf", 0.0793, 0.7392, 0.7769], ["O", 0.1719, 0.4096, 0.9583], ["O", 0.801, 0.9485, 0.7515], ["O", 0.6411, 0.3227, 0.9624], ["Hf", 0.3152, 0.464, 0.6686], ["O", 0.3415, 0.3039, 0.6864], ["O", 0.7831, 0.8558, 0.9141], ["O", 0.0423, 0.2877, 0.7481], ["Ga", 0.9686, 0.488, 0.8234], ["O", 0.9213, 0.7451, 0.7544], ["O", 0.6412, 0.9178, 0.8004], ["O", 0.4965, 0.3562, 0.8618], ["O", 0.5888, 0.2996, 0.8053], ["N", 0.5583, 0.5366, 0.9151], ["O", 0.314, 0.2194, 0.9077], ["Ga", 0.1845, 0.0042, 0.6543], ["O", 0.1714, 0.8426, 0.6393], ["O", 0.2607, 0.7941, 0.8589], ["N", 0.0129, 0.113, 0.7963], ["O", 0.5063, 0.0137, 0.9616], ["O", 0.8645, 0.3564, 0.728], ["O", 0.4668, 0.4486, 0.6407], ["Ga", 0.9979, 0.313, 0.7106], ["Ga", 0.8304, 0.5415, 0.6615], ["Ga", 0.8333, 0.8283, 0.6566], ["O", 0.7485, 0.9572, 0.8601], ["Ga", 0.2241, 0.5678, 0.8011], ["O", 0.9969, 0.5372, 0.9604], ["Hf", 0.4844, 0.333, 0.9394], ["Ga", 0.8767, 0.9891, 0.714], ["Hf", 0.396, 0.8664, 0.9322], ["Ga", 0.6597, 0.6195, 0.7028], ["Ga", 0.0157, 0.7015, 0.9381]]}, "definitions": "The barrier for holes is the channel's valence edge less the insulator's, and that for electrons is the insulator's conduction edge less the channel's. By our own rule, the glass's valence edge passes over one filled level for every 20 anions, which in oxides usually puts it 0.2 to 0.7 eV under the highest, and with nitrogen can put it further. Its conduction edge passes over up to as many empty levels that are spread over fewer than ten atoms.", "run_times": ["r²SCAN and HSE06 on the channel's crystal (4 atoms): 11 s on 16 vCPUs (Intel Xeon).", "melt, quench and vibrations of the glass with PET-MAD, 6 runs (115 atoms): 1,397 to 2,280 s each on 4 vCPUs (AMD EPYC, Intel Xeon).", "r²SCAN relaxation of the glass in the DFT code, 6 runs (115 atoms): 350 to 626 s each on 16 vCPUs (Intel Xeon).", "levels of the glass in the DFT code, once with HSE06 and twice with dielectric-dependent PBE0, 6 runs (115 atoms): 727 to 950 s each on 16 vCPUs (Intel Xeon).", "melt and quench of the insulator on the channel with PET-MAD, 10 runs (296 atoms): 914 to 2,823 s each on 16 vCPUs (AMD EPYC, Intel Xeon).", "r²SCAN relaxation of the stack in the DFT code, 10 runs (386 atoms): 538 to 1,418 s each on 16 vCPUs (Intel Xeon)."]}